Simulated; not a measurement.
{"formula": "Mn2TiS4", "space_group": "Cm", "property": "magnetic moments under pressure", "method": {"name": "r²SCAN, from cells of slightly less and more volume with the shape and atoms relaxed, at 0 K", "program": "dft", "known_error": "In our tests of r²SCAN on three strongly magnetic metals, the net moment's fall with pressure was within 12% of the measured one in two of them, but three times too small in YFe₂, and in 29 crystals whose d ln m/d ln V was 1 or more, another meta-GGA found no magnetic order in half, and typically differed by a factor of two in the rest."}, "notes": ["The remaining notes are on the crystal's structure and ground state.", "r²SCAN can give a metal moments that are too large, or that the real one lacks, and can choose the wrong order."], "caution": "The crystal's structure or ground state is in some doubt; see the notes after the results.", "structure": {"cell": {"a": 13.14, "b": 3.52, "c": 6.229, "beta": 117.42}, "sites": [["Mn", "2a", 0, 0, 0], ["Mn", "2a", 0.2598, 0, 0.2814], ["Ti", "2a", 0.5277, 0, 0.5589], ["S", "2a", 0.1451, 0, 0.8146], ["S", "2a", 0.3934, 0, 0.7144], ["S", "2a", 0.6304, 0, 0.3027], ["S", "2a", 0.901, 0, 0.2606]], "relaxed_in": "r²SCAN", "starting_structure": "a calculated one, made by putting other elements into a structure from the Materials Project or the Crystallography Open Database and relaxing it with the learned potential PET-OMat"}, "values": {"log_moment_slope_with_log_volume": 0.35, "hydrostatic_bulk_modulus_GPa": 59.3}, "ground_state": {"method": "r²SCAN", "program": "dft", "energy_above_hull_meV_per_atom": 45, "magnetic_order": "ferrimagnetic"}, "notes_on_the_results": {"notes": ["With 2% less and more volume (steps of 0.02 in ln V), and the shape and atoms relaxed, in the same magnetic order, the pressure changes by +1.22 and −1.15 GPa, which is a bulk modulus of 59.3 GPa. Each 1% of volume changes a by 0.40%, b by 0.26% and c by 0.36%, and the angles too.", "The integral of the spin density's size, which is 1.31 μB per atom, changes by −0.75% when squeezed and by +0.66% when stretched, so d ln m/d ln V is 0.35.", "The remaining notes are on the crystal's structure and ground state.", "The crystal's relaxation moved far from the starting structure.", "Its opposed Mn moments are equal, as in an antiferromagnet, and it counts as ferrimagnetic only because no symmetry relates their sites.", "The ground state's bands, in r²SCAN, touch or overlap only slightly, and that functional can close a real gap."]}, "run_times": {"this_property": ["r²SCAN relaxation in a fixed cell, 9 runs (7 atoms, 768 k-points, spin-polarised): from 28 s (2 steps) to 67 s (5 steps) on 16 vCPUs (AMD EPYC), summing to 6.3 min."]}}